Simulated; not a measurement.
{"formula": "Sr2YPuO6", "space_group": "P2_1/c", "property": "magnetic ground state among collinear orders", "method": {"name": "r²SCAN+U (U = 1 eV on Pu)", "program": "dft", "known_error": "Our tests don't give its error for the magnetic order of a compound of Np or Pu, and it can choose the wrong order, or give one to a crystal that really has none."}, "notes": ["The moments are spins alone, and a site's is that within a sphere whose radius is about 0.4 of its atom's shortest bond.", "A label such as O1 counts that element's sites, in the structure's order.", "The values with spin–orbit coupling rest on a further run, with no atom moved and the spins started along c. All the others leave it out. A small change in an actinide's spin doesn't show that the coupling matters little.", "The moments on plutonium are the spins alone, without the orbital moment, which opposes the spin and is usually as large or larger. The real moments on plutonium, and their order, may be quite different, or they may vanish."], "caution": "Some of these results are doubtful; see the notes after them.", "values": {"magnetic_order": "antiferromagnetic", "kind_of_order_is_decided_in_this_method": true, "net_moment_μB_per_formula_unit": 0.0, "site_moments_μB": {"Pu": [2.77, -2.77], "O1": [0.03, -0.03], "O3": [0.03, -0.03]}, "with_spin_orbit": {"sizes_of_spin_moments_μB": {"Pu": 2.59}}, "without_it_on_the_same_k_points": {"sizes_of_spin_moments_μB": {"Pu": 2.77}}, "list_of_orders": [{"order": "the ground state's order (spins opposed in all of the Pu–Pu pairs at 5.94 Å, half at 5.99 Å and none at 6.06 Å)", "energy_meV_per_magnetic_atom": -1.1}, {"order": "spins opposed in none of the Pu–Pu pairs at 5.94 Å, half at 5.99 Å and all at 6.06 Å", "energy_meV_per_magnetic_atom": -0.5}, {"order": "spins opposed in none of the Pu–Pu pairs at 5.94 Å, half at 5.99 Å and none at 6.06 Å", "energy_meV_per_magnetic_atom": -0.4}, {"order": "parallel spins", "energy_meV_per_magnetic_atom": 0}]}, "structure": {"cell": {"a": 5.935, "b": 6.06, "c": 10.326, "beta": 125.08}, "sites": [["Sr", "4e", 0.2612, 0.0438, 0.7492], ["Y", "2a", 0, 0, 0], ["Pu", "2d", 0.5, 0, 0.5], ["O", "4e", 0.1582, 0.0368, 0.257], ["O", "4e", 0.2633, 0.6997, 0.051], ["O", "4e", 0.357, 0.2133, 0.0552]], "relaxed_in": "r²SCAN+U (U = 1 eV on Pu)", "starting_structure": "a calculated one from the Alexandria database"}, "ground_state": {"method": "r²SCAN+U", "program": "dft", "energy_above_hull_meV_per_atom": 0}, "notes_on_the_results": {"notes": ["By their coarse meshes of k-points, the list's energies can be several meV off.", "Spins are opposed in all of the Pu–Pu pairs at 5.94 Å and in half at 5.99 Å. The spins form alternating (100) layers, 4.9 Å apart.", "This is the lowest state found from nine collinear starts. The list's distances and energies, per Pu, are from rougher runs with fewer k-points, on the structure relaxed from parallel spins. With the full k-points, and relaxed only where that promised a gain, this state lies 0.8 meV per Pu below parallel spins. Relaxing this order promised next to no gain, so its structure is the one to which the parallel start relaxed. The list leaves out further states, from +0.1 up.", "The electrons with a U may settle in several states, and this is the lowest that a search found in this cell."]}}